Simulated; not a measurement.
{"formula": "LiAl3", "space_group": "Pm-3m", "property": "relaxed structure and ground state", "method": {"name": "PBE+D3", "program": "dft", "in_general": "The crystal is relaxed with density functional theory in a plane-wave PAW code, using PBE+D3, with spin. That is PBE, a GGA functional, with the D3(BJ) correction for dispersion forces. DFT starts from a learned potential's guess (PET-MAD or PET-OMat) where that lies near the starting structure, and from the starting structure too where the guess goes far. A few collinear magnetic orders are tried wherever a moment survives, and the relaxation keeps the starting symmetry unless such an order lowers it. All this is at 0 K, for perfectly ordered crystals, without zero-point energy, spin–orbit coupling or a Hubbard U."}, "structure": {"cell": {"a": 3.963}, "sites": [["Li", "1a", 0, 0, 0], ["Al", "3c", 0, 0.5, 0.5]], "relaxed_in": "PBE+D3", "starting_structure": "a calculated one from the Materials Project", "before_relaxation": {"space_group": "Pm-3m", "cell": {"a": 3.996}, "sites": [["Li", "1a", 0, 0, 0], ["Al", "3c", 0, 0.5, 0.5]]}}, "values": {"volume_Å3_per_atom": 15.55, "density_g_per_cm3": 2.35, "formation_energy_eV_per_atom": -0.105, "band_gap_eV": 0.0, "magnetic_order": "none"}, "notes_on_the_results": {"notes": ["Relaxed LiAl₃: space group Pm-3m, 4 atoms in the primitive cell, 15.55 Å³ per atom, 2.35 g/cm³", "Neighbours: Li has 12 Al at 2.80 Å [cuboctahedron]. Al has 4 Li at 2.80 Å and 8 Al at 2.80 Å [cuboctahedron]. The shortest Li–Li distance is 3.96 Å.", "Formation energy: −0.105 eV per atom, from bcc Li (space group Im-3m) and fcc Al (space group Fm-3m).", "Magnetism: no moments survive from a start with parallel spins.", "Band gap (PBE+D3): none, so it is a metal. The density of states at the Fermi level, averaged over about 0.1 eV, is 0.32 per eV per atom."]}, "run_times": {"this_calculation": ["PBE+D3 single point, 3 runs (4 atoms): from 3 s (128 k-points, spin-polarised) to 3 s (500 k-points, light settings) on 4 vCPUs (AMD EPYC), summing to 9 s.", "PBE+D3 relaxation, 2 runs (4 atoms): 4 s (686 k-points, 5 steps) and 8 s (3,456 k-points, 4 steps) on 4 vCPUs (AMD EPYC).", "PBE+D3 single point with band energies (4 atoms, 686 k-points, bands at 140 k-points): 3 s on 4 vCPUs (AMD EPYC).", "s-dftd3, D3 dispersion energies at several volumes (4 atoms): 1 s on 4 vCPUs (AMD EPYC).", "Together these used 1.7 vCPU-minutes."]}}